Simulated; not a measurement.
{"formula": "PbNiF6", "space_group": "R-3", "property": "magnetic ground state among collinear orders", "method": {"name": "r²SCAN+U (U = 2.4 eV on Ni)", "program": "dft", "known_error": "On oxides and halides with a U in our tests, it told rightly whether a magnet has a net moment or is an antiferromagnet in 158 of 184, missed measured ordered moments by 0.3 μB on average, and gave an order to 10 of 11 that really have none. Its competing phases and elements may have used one too. Put on one zero, their energies agreed within 0.13 meV per atom in nine of ten, but about one magnetic run in fifty ended in another state."}, "notes": ["The moments are spins alone, and a site's is that within a sphere whose radius is about 0.4 of its atom's shortest bond.", "The values with spin–orbit coupling rest on a further run, with no atom moved and the spins started along c. All the others leave it out.", "In our tests on five chlorides and bromides, the gap in r²SCAN with a U was up to 1.5 eV too narrow. We have tested no fluoride, whose gap may be several eV too narrow."], "caution": "Some of these results are doubtful; see the notes after them.", "values": {"magnetic_order": "antiferromagnetic", "kind_of_order_is_decided_in_this_method": true, "net_moment_μB_per_formula_unit": 0.0, "site_moments_μB": {"Ni": [1.75, -1.75]}, "with_spin_orbit": {"sizes_of_spin_moments_μB": {"Ni": 1.74}}, "without_it_on_the_same_k_points": {"sizes_of_spin_moments_μB": {"Ni": 1.75}}, "list_of_orders": [{"order": "the ground state's order (spins opposed in 2/3 of the Ni–Ni pairs at 5.12 Å and 2/3 at 5.58 Å)", "energy_meV_per_magnetic_atom": -3.1}, {"order": "spins opposed in none of the Ni–Ni pairs at 5.12 Å and all at 5.58 Å", "energy_meV_per_magnetic_atom": -2.6}, {"order": "spins opposed in 2/3 of the Ni–Ni pairs at 5.12 Å and 1/3 at 5.58 Å", "energy_meV_per_magnetic_atom": -1.7}, {"order": "parallel spins", "energy_meV_per_magnetic_atom": 0}]}, "structure": {"cell": {"a": 5.115, "c": 14.218}, "sites": [["Pb", "3a", 0, 0, 0], ["Ni", "3b", 0, 0, 0.5], ["F", "18f", 0.0096, 0.3573, 0.2485]], "relaxed_in": "r²SCAN+U (U = 2.4 eV on Ni)", "starting_structure": "a measured one from the Crystallography Open Database"}, "ground_state": {"method": "r²SCAN+U", "program": "dft", "energy_above_hull_meV_per_atom": 0}, "notes_on_the_results": {"notes": ["By their coarse meshes of k-points, the list's energies can be several meV off.", "Spins are opposed in 2/3 of the Ni–Ni pairs at 5.12 Å and in 2/3 at 5.58 Å. The spins form alternating (012) layers, 3.8 Å apart.", "This is the lowest state found from five collinear starts. The list's distances and energies, per Ni, are from rougher runs with fewer k-points, on the structure relaxed from parallel spins. With the full k-points, and relaxed only where that promised a gain, this state lies 3.1 meV per Ni below parallel spins. Relaxing this order promised next to no gain, so its structure is the one to which the parallel start relaxed. The list leaves out the state without moments, which lies at +2716."]}}